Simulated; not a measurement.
{"formula": "C14H18Cu2N2O14", "space_group": "P-1", "property": "surface energy and band edges", "of": {"face": "(1 -1 0)", "termination": "O (out of CO), with H (out of 3 H) at 0.50 Å, half a plane of H at 0.62 Å, half a plane of O at 1.03 Å, half a plane of C at 1.18 Å, half a plane of O at 1.43 Å, half a plane of H at 1.74 Å, 2 H (out of 3 H) at 1.92 Å, CO at 2.24 Å, C (out of CO) at 2.42 Å and C2H2 at 2.53 Å beneath it as cut"}, "method": {"name": "r²SCAN+rVV10 on a slab, with HSE06 for the band edges that are marked so", "program": "dft", "known_error": "Magnets with a gap are untested, and on ten faces of other crystals ionisation energies were on average 0.8 eV too low in r²SCAN and 0.4 eV off in HSE06, and up to 1.7 and 1.1 too low."}, "notes": ["The slab was started in the crystal's magnetic order, and no other was tried at the face.", "The band edges are the crystal's own, and leave out the face's states in the gap.", "Layers, chains or molecules can stay where the learned potential left them, with forces under the limit, so the outer atoms' moves are unsure.", "The moments are sizes, for each element's outermost atoms, however deep those lie. Each is within a sphere whose radius is about 0.4 of its atom's shortest bond, so a change in that bond at the face changes the value by that alone.", "The cut isn't flat, but goes round some atoms.", "The cut breaks 3.6 Cu–O (2.06 to 2.49 Å) bonds per nm², besides 5.5 H···O (1.74 to 1.97 Å) hydrogen bonds, for the two new faces together.", "The slab's atoms weren't shaken in DFT, so any distortion that orders the orbitals at the face may have been missed. In our tests with a U on six faces whose ions have a choice of orbitals, shaking lowered two surface energies, by 12 and 23%.", "The slab is bare and stoichiometric. A learned potential (PET-OMat) chose its cut and starting positions, from which r²SCAN+rVV10 relaxed it, with its middle held. A reconstruction may have been missed.", "The remaining notes are on the crystal's structure and ground state.", "r²SCAN binds monovalent Cu in oxides too weakly against divalent Cu and the metal, by about 0.1 eV for each Cu atom in our test against measurement. So it makes Cu₂O unstable against CuO and Cu, though the real one is stable.", "Without a U, the gap in r²SCAN+rVV10 of a compound with moments on an open d shell can be several times too narrow.", "r²SCAN+rVV10 can choose the wrong magnetic order, or give one to a crystal that really has none."], "caution": "Some of these results are doubtful; see the notes after them.", "structure": {"cell": {"a": 7.175, "b": 8.08, "c": 9.041, "alpha": 72.38, "beta": 78.34, "gamma": 66.54}, "sites": [["N", "2i", 0.0986, 0.0697, 0.0668], ["H", "2i", -0.005, 0.3162, 0.8967], ["H", "2i", 0.1833, 0.8143, 0.2277], ["H", "2i", 0.164, 0.4936, 0.4839], ["H", "2i", 0.173, -0.0031, 0.6091], ["H", "2i", 0.2398, 0.156, 0.4986], ["H", "2i", 0.2846, 0.3826, 0.9181], ["H", "2i", 0.4729, 0.2929, 0.0271], ["H", "2i", 0.4353, 0.0739, 0.6952], ["H", "2i", 0.4765, 0.146, 0.8247], ["Cu", "2i", 0.2159, 0.1738, 0.1781], ["C", "2i", 0.0032, 0.8248, 0.0577], ["C", "2i", 0.1021, 0.8958, 0.1253], ["C", "2i", 0.1468, 0.6521, 0.7054], ["C", "2i", 0.3113, 0.4967, 0.4916], ["C", "2i", 0.3329, 0.5757, 0.6008], ["C", "2i", 0.4497, 0.3382, 0.2726], ["C", "2i", 0.4766, 0.4206, 0.3906], ["O", "2i", 0.0311, 0.8202, 0.6582], ["O", "2i", 0.1024, 0.5458, 0.828], ["O", "2i", 0.2363, 0.0842, 0.6064], ["O", "2i", 0.2905, 0.2945, 0.3001], ["O", "2i", 0.381, 0.2631, 0.9779], ["O", "2i", 0.4227, 0.6798, 0.843], ["O", "2i", 0.4568, 0.9164, 0.2595]], "relaxed_in": "r²SCAN+rVV10", "starting_structure": "a measured one from the Crystallography Open Database", "slab": {"atoms": 250, "thickness_A": 20.8, "surface_cell": {"a": 9.04, "b": 12.76, "gamma": 107.8}}}, "values": {"surface_energy_J_per_m2": 0.36, "ionisation_energy_eV": 6.71, "electron_affinity_eV": 5.24, "ionisation_energy_hse06_eV": 8.03, "electron_affinity_hse06_eV": 4.31, "gap_at_face_eV": 1.19, "filled_surface_states_above_valence_top_eV": 0.14, "empty_surface_states_below_conduction_bottom_eV": 0.13, "tensile_surface_stress_averaged_over_directions_N_per_m": 0.3, "outer_atoms_move_out_from_slab_middle_A": {"O": 0.06}, "moment_within_spheres_of_topmost_atoms_μB": {"Cu": 0.68}, "their_moment_within_spheres_in_the_crystal_μB": {"Cu": 0.68}}, "ground_state": {"method": "r²SCAN+rVV10", "program": "dft", "energy_above_hull_meV_per_atom": 152, "magnetic_order": "antiferromagnetic"}, "notes_on_the_results": {"notes": ["Relaxing forms new H–O bonds of 1.01 Å.", "It moves H atoms by up to 1.7 Å, so the values are of a face that has rearranged, and may no longer end as it was cut.", "Another cut of this face, which the learned potential puts about as low or lower, wasn't calculated to the end or failed a check."]}, "run_times": {"this_property": ["The learned potential PET-OMat, first guess at the structure, which DFT may not use (50 atoms): 27 s on 4 vCPUs (AMD EPYC).", "The learned potential PET-OMat, screening and relaxations of candidate slabs, 6 runs: from 8 s (at most 96 atoms) to 28 min (at most 200 atoms, 14 faces) on 16 vCPUs (AMD EPYC), summing to 47 min.", "r²SCAN+rVV10 relaxation in a fixed cell, 10 runs (spin-polarised, cell with vacuum): from 1.9 min (100 atoms, 6 k-points, 10 steps) to 13 min (250 atoms, 4 k-points, 23 steps) on 16 vCPUs (AMD EPYC), summing to 63 min.", "r²SCAN+rVV10 single point, 19 runs (spin-polarised): from 26 s (50 atoms, 30 k-points) to 7.5 min (250 atoms, 12 k-points, cell with vacuum) on 16 vCPUs (AMD EPYC), summing to 40 min.", "r²SCAN+rVV10 single point with band energies, 6 runs (spin-polarised): from 19 s (50 atoms, 18 k-points, bands at 1 k-point) to 11 min (250 atoms, 12 k-points, bands at 14 k-points, cell with vacuum) on 16 vCPUs (AMD EPYC), summing to 34 min.", "HSE06 single point with band energies (50 atoms, 18 k-points, bands at 1 k-point, spin-polarised): 79 s on 16 vCPUs (AMD EPYC).", "HSE06 single point, 3 runs (spin-polarised, cell with vacuum): from 2.5 min (100 atoms, 4 k-points) to 4.0 min (150 atoms, 2 k-points) on 16 vCPUs (AMD EPYC), summing to 9.3 min.", "Together these used 52 vCPU-hours.", "These runs were for 5 cuts of its faces together."]}}